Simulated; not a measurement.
{"formula": "Fr3PtO4", "space_group": "I4/mmm", "property": "magnetocrystalline anisotropy and orbital moments", "method": {"name": "r²SCAN with spin–orbit coupling, in the projected form, by second variation, and then self-consistently, without the spins' canting", "program": "dft", "known_error": "Our tests hardly cover such a crystal, and so don't give its error. r²SCAN has no unique form for spins that can tilt. On 60 random magnets with small cells, in the DFT code but with older PAW data and coarser k-meshes, the spin–orbit part in its multicollinear form, which we trust less, differed from the projected form's by a median of 21%, and had the other sign for 6."}, "notes": ["In the calculated order, spins are opposed in all of the Pt–Pt pairs at 6.37 Å and in none at 6.98 Å. The real crystal's pattern can be another.", "With 4d and 5d ions we have set three insulators against measurements, whose sizes are uncertain by a factor of two or three. For SrRu₂O₆ and NaOsO₃ r²SCAN gave the measured easy axis, but a smaller size, by up to about five times, or fifteen with canting left out. For (NH₄)₂ReF₆, with rubidium standing in for its ammonium, it gave about twice the size that a powder's susceptibility suggests, and the other sign.", "The anisotropy is for 0 K, and includes the dipolar energy. We haven't tested the orbital moments against measurements.", "The remaining notes are on the crystal's structure and ground state.", "Nearly all the compounds of Fr from which the hull is built are copies of like elements' compounds, so a missing competing phase is likelier than usual.", "The magnetic orders were compared without spin–orbit coupling, which is strong on Pt, and can change which is lowest.", "r²SCAN can choose the wrong magnetic order, or give one to a crystal that really has none."], "caution": "Some of these results are doubtful; see the notes after them.", "values": {"anisotropy_constant_MJ_per_m3": 14.1, "anisotropy_energy_meV_per_magnetic_atom": 17, "easy_axis": "c", "direction_is_clear_of_the_known_error": null, "orbital_moments_μB": {"spins along c": {"Pt": -0.003, "O": 0.029}, "spins along a": {"Pt": 0.169, "O": 0.002}}}, "structure": {"cell": {"a": 6.982, "c": 8.053}, "sites": [["Fr", "2a", 0, 0, 0], ["Fr", "4d", 0, 0.5, 0.25], ["Pt", "2b", 0, 0, 0.5], ["O", "8h", 0.3087, 0.3087, 0]], "relaxed_in": "r²SCAN", "starting_structure": "a guess, made by putting other elements into another crystal's structure, with its cell estimated from like compounds, by learned potentials and a fit to DFT's volumes"}, "ground_state": {"method": "r²SCAN", "program": "dft", "energy_above_hull_meV_per_atom": 0, "magnetic_order": "antiferromagnetic"}, "notes_on_the_results": {"notes": ["These values may be far off, even in sign, since it is an insulator whose Pt has 4 of one spin's d orbitals, and 1 of the other's, over 80% full.", "Spin–orbit coupling is added to the collinear state by second variation, and then self-consistently. In r²SCAN the spin moments within atomic spheres are Pt ±0.85, O ±0.39 μB. The magnetic atoms are taken to be those of Pt. Without spin–orbit coupling, and on a rough k-mesh, the gap is about 0.9 eV. With the coupling, the narrowest in the self-consistent runs is 0.75 eV.", "The easy axis comes out as c. Spins at right angles to it, along a, cost 17.31 meV per magnetic atom more, so K = 14.12 MJ/m³.", "In meV per magnetic atom, the energy along a less that along c is made of +17.13 from spin–orbit coupling in second variation, +0.21 from making it self-consistent and −0.03 from the dipolar fields between the atoms (without a sample's shape). Half the change in each element's spin–orbit energy is Fr −0.50, Pt +19.04, O +0.61. That splits what two elements cause together equally between them, and would add up to the first part if second order were exact.", "Orbital moments are means over a site's atoms, projected on orthogonalised (Löwdin) atomic orbitals, in second variation, and positive where parallel to the atom's spin.", "The dipolar part is summed over the spin density of the run without spin–orbit coupling. It leaves out each atom's field on itself, taking an atom to be all the points that lie nearest to it.", "In its projected form, r²SCAN sees the spin density only along the direction that is being tested, so a tilt of the spins away from that direction has no exchange field. Symmetry lets the spins cant when they lie along some of these directions. The projected form leaves out the energy of that canting, which can exceed the whole anisotropy, and reverse its sign. Second variation in the multicollinear form, which includes canting but can also give an ion a false anisotropy, above all one of spin ½, would make the whole energy along a less that along c +16.46 meV per magnetic atom, in place of +17.31.", "The finest k-mesh has 432 points, with a smearing of 0.05 eV. The directions are compared by their free energies at that smearing. The PAW data and the cutoff, of 627 eV, are the defaults of the DFT code.", "The remaining notes are on the crystal's structure and ground state.", "Without a U, the gap in r²SCAN of a compound with moments on an open d shell can be several times too narrow."]}, "run_times": {"this_property": ["r²SCAN single point (16 atoms, 54 k-points, spin-polarised): 6 s on 16 vCPUs (Intel Xeon).", "NumPy and SciPy, dipolar sum over the spin density: 4 s on 16 vCPUs (Intel Xeon).", "r²SCAN single point with force-theorem magnetic anisotropy, continued from the converged state (16 atoms, 54 k-points, 432-point k-mesh for the non-self-consistent bands, spin-polarised): 49 s on 16 vCPUs (Intel Xeon).", "r²SCAN+SOC single point, 2 runs (16 atoms, 432 k-points, non-collinear): 1.8 to 6.2 min each on 16 vCPUs (Intel Xeon).", "r²SCAN single point with force-theorem magnetic anisotropy (16 atoms, 54 k-points, 432-point k-mesh for the non-self-consistent bands, spin-polarised): 2.6 min on 16 vCPUs (Intel Xeon).", "Together these used 3.1 vCPU-hours."]}}